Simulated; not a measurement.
{"stack_from_the_bottom_up": "C54 TiSi2(001) | 4 atomic planes of TiN(001) | C54 TiSi2(001)", "subject": "The electrical resistance and the adhesion of a thin crystalline layer between two conductors, as at the floor of a via in a chip's wiring.", "series": ["Conductors on both sides of 4 atomic planes of TiN(001) (what changes is the conductor, and with it the match of the lattices)", "Liners between two crystals of C54 TiSi2(001) (what changes is the liner, which is one sheet, a film of about 1 nm, or a few such films)"], "method": {"structure": "Plane-wave PAW r²SCAN in our DFT code, at 0 K, with a smooth cutoff centred on 510 eV and no spin–orbit coupling. The slab has 246 atoms and 101 Å², with vacuum beyond it and a dipole correction. Its crystals share one plane lattice, at which each bulk was relaxed along the normal. Each lead's outer planes keep that bulk's spacing, and the upper ones move as one block. The rest was relaxed with 8 k-points in the plane and 0.2 eV of Gaussian smearing, without spin.", "search": "The learned potentials PET-MAD-XS and PET-MAD proposed forms, in 360 relaxations and short anneals. Those varied each crystal's translation and twin, and the number of each lead's atoms at its face (by whole formula units), which come from or go to its bulk. 2 of 2 independent searches ended within 0.01 J/m² of PET-MAD's lowest. r²SCAN relaxed 6 forms, and the lowest that kept both leads' crystals whole is given, whose start PET-MAD had put 0.01 J/m² over its own. The faces, their terminations and orientation, and the repeat were chosen, and not searched. The interfaces were kept sharp, so mixing and reaction weren't tried.", "resistance": "Landauer transmission at zero bias between two semi-infinite perfect crystals, from plane-wave PAW DFT in our DFT code, in r²SCAN, PBEsol and LAK (the meta-GGA of Lebeda, Aschebrock and Kümmel), all on one structure. The junction's potential comes from a slab of 411 atoms, with about 15 Å or more of each crystal, k-points that span 38 Å or more, a Gaussian smearing of 0.1 eV and no search for lower electronic states. Each crystal's potential comes from a bulk run of its own. The plane waves fade out smoothly around 510 eV in r²SCAN, 480 eV in PBEsol and 570 eV in LAK. The conductance per area, G, is averaged over the electrons' energies at 300 K, with the atoms at rest, and is summed over 50 inequivalent k-points in r²SCAN, on a fixed mesh of 12×8. With G₁ and G₂ the perfect crystals' ballistic conductances, the specific resistance is 1/G − (1/G₁ + 1/G₂)/2, a formula that takes the arriving electrons' directions to be randomised. 1 fΩ m² is 10⁻¹⁵ Ω m².", "adhesion": "The work of adhesion parts two materials. A bare lead is left with a perfect, pure face, for which any atoms come from or go to its bulk, and a film stays on its other side. The stack has the same layers from both ends, so only its upper side was parted. Each half keeps the stack's plane lattice, and was shaken and relaxed by r²SCAN, with no search for reconstructions. The energies are single points with 18 k-points and 0.15 eV of smearing, extrapolated to none, each with a search for lower electronic states, which tries other magnetic orders in r²SCAN only. PBEsol and RPBE use r²SCAN's structures, scaled evenly to their own mean volume of the two leads."}, "checks_and_errors": {"resistance": "This method missed its lab check. On sharp joins of 27 pairs of elemental metals, the main method differed from the resistances measured in cold, mostly sputtered multilayers by a factor of 1.8 on average, with 16 too high, and several off by over threefold. A magnet counted by a quarter of the sum of its two spins' resistances. Without the 4 pairs that mix most in those samples the mean factor was 1.6. Where two pairs' measurements differ by over 75%, it ordered them rightly 83% of the time. Through a layer of h-BN it was many orders of magnitude under the one measurement, whose transferred sheet may not have been in clean contact. We found no usable measurement for a conducting liner, a residue or a compound's join. As a second code, SIESTA with TBtrans repeated 88 of our smaller junctions in PBEsol, on the same structures and by the same formula. Of those, 53 had a liner or residue, and 81 were drawn at random. It gave no result on 2 more. It hadn't finished 2 more. Our DFT code's whole resistance differed from SIESTA's by a median 1.9%, and by at most 17%.", "adhesion": "Works of adhesion missed our lab check, on 12 similar pairs, nearly all with Cu. Clean cells at 0 K differed from the measurements, most of which were made hot, by 99% of their size on average (10 too high).", "our_tests_of_these_stacks": "In 12 stacks, longer leads with refined k-points moved the resistance by under 4%, but by 9% through graphene. In eight, denser k-points moved the work by under 1%. Relaxing 4 Å more of each lead moved the work by up to 3%, and the resistance by up to 4% in six joins and by 5, 9 and 21% through three crystalline films. In 11 such stacks drawn at random, a search of twice the effort from another seed found a form over 0.01 J/m² lower once, by 0.08 J/m². The match matters more: Mo(001) | TiN(001) | Mo(001) had about three times the resistance and twice the adhesion with Mo[100] along TiN[110], atom for atom, as with their cube axes aligned, at 8:9 cells. ", "limits": "The film has no vacancies or grain boundaries, and its atoms are at rest, so it lacks a real film's own resistivity, and its resistance needn't rise with its thickness. A real liner is often amorphous, off its formula or oxidised. A small repeat has no widely spaced misfit dislocations, and fixes the crystals' orientation and strain."}, "layers_in_r²SCAN": {"lower TiSi2": {"crystal": "C54", "axes_of_its_indices_A": [4.8, 8.2, 8.5], "surface_cells": 5, "principal_strains_in_the_plane_percent": [2.1, 1.0], "strain_along_the_normal_percent": -0.5}, "TiN": {"crystal": "rock salt", "surface_cells": 12, "principal_strains_in_the_plane_percent": [-1.9, -3.9], "height_from_its_lowest_atom_to_its_highest_A": 7.26, "mean_and_largest_distance_of_an_atom_from_its_crystal's_site_A": [0.09, 0.42], "least_angle_between_its_closest_rows_of_metal_or_Si_atoms_and_those_of_the_crystal_below_deg": 15}, "upper TiSi2": {"crystal": "C54", "axes_of_its_indices_A": [4.8, 8.2, 8.5], "surface_cells": 5, "principal_strains_in_the_plane_percent": [2.1, 1.0], "strain_along_the_normal_percent": -0.5, "least_angle_between_its_closest_rows_of_metal_or_Si_atoms_and_those_of_the_crystal_below_deg": 15}, "atoms_added_to_the_lower_and_the_upper_lead's_perfect_face": [0, 0]}, "resistance": {"by_method": {"r²SCAN": {"specific_resistance_fOhm_m2": 3.86, "conductance_per_fOhm_m2": 0.1728, "perfect_crystal's_ballistic_conductance_per_fOhm_m2": 0.52, "percent_of_channels_reflected": 66.7, "change_in_the_resistance_on_every_other_k_point_percent": 2.1}, "PBEsol": {"specific_resistance_fOhm_m2": 3.86, "conductance_per_fOhm_m2": 0.1733, "perfect_crystal's_ballistic_conductance_per_fOhm_m2": 0.522, "percent_of_channels_reflected": 66.8, "change_in_the_resistance_on_every_other_k_point_percent": 0.3}, "LAK": {"specific_resistance_fOhm_m2": 3.85, "conductance_per_fOhm_m2": 0.1736, "perfect_crystal's_ballistic_conductance_per_fOhm_m2": 0.524, "percent_of_channels_reflected": 66.9, "change_in_the_resistance_on_every_other_k_point_percent": 1.8}}, "range_across_methods_as_percent_of_their_mean": 0.3, "what_it_adds_to_a_via_of_10_by_10_nm_in_r²SCAN_ohm": 38.6}, "adhesion": {"TiN | upper TiSi2": {"work_of_adhesion_J_m2": {"r²SCAN": 1.61, "PBEsol": 1.69, "RPBE": 1.09}, "work_functions_of_the_parted_faces_in_r²SCAN_eV": {"lower half": 2.74, "upper half": 3.68}}}, "with_copper_for_comparison": {"Cu(111) | 4 atomic planes of TiN(001) | Cu(111)": {"specific_resistance_fOhm_m2": {"r²SCAN": 2.28, "PBEsol": 2.24, "LAK": 2.31}, "work_of_adhesion_J_m2": {"r²SCAN": 1.35, "PBEsol": 1.46, "RPBE": 0.74}}}, "bonds_and_charges_in_r²SCAN": {"lower TiSi2 | TiN": {"spacing_of_the_two_first_layers_A": 2.48, "their_ranges_of_heights_A": [0.6, 0.61], "pairs_of_the_two_materials": {"Si-N": {"shortest_A": 2.88}, "Si-Ti": {"shortest_A": 2.6, "within_3.07_A": {"per_nm2": 15.8, "mean_A": 2.76}}, "Ti-N": {"shortest_A": 2.11, "within_2.59_A": {"per_nm2": 3.0, "mean_A": 2.18}}, "Ti-Ti": {"shortest_A": 2.73, "within_3.48_A": {"per_nm2": 17.8, "mean_A": 3.06}}}, "atoms_at_the_interface": {"lower TiSi2": {"Si": {"atoms": 10, "mean_bader_charge_e": -0.76}, "Ti": {"atoms": 5, "mean_bader_charge_e": 1.23}}, "TiN": {"Ti": {"atoms": 12, "mean_bader_charge_e": 1.75}, "N": {"atoms": 12, "mean_bader_charge_e": -1.74}}}}, "TiN | upper TiSi2": {"spacing_of_the_two_first_layers_A": 2.48, "their_ranges_of_heights_A": [0.61, 0.6], "pairs_of_the_two_materials": {"N-Si": {"shortest_A": 2.88}, "N-Ti": {"shortest_A": 2.11, "within_2.59_A": {"per_nm2": 3.0, "mean_A": 2.18}}, "Ti-Si": {"shortest_A": 2.6, "within_3.07_A": {"per_nm2": 15.8, "mean_A": 2.76}}, "Ti-Ti": {"shortest_A": 2.73, "within_3.48_A": {"per_nm2": 17.8, "mean_A": 3.06}}}, "atoms_at_the_interface": {"TiN": {"Ti": {"atoms": 12, "mean_bader_charge_e": 1.75}, "N": {"atoms": 12, "mean_bader_charge_e": -1.74}}, "upper TiSi2": {"Ti": {"atoms": 5, "mean_bader_charge_e": 1.23}, "Si": {"atoms": 10, "mean_bader_charge_e": -0.76}}}}, "the leads' deeper relaxed planes": {"lower TiSi2": {"Si": {"atoms": 20, "mean_bader_charge_e": -0.61}, "Ti": {"atoms": 10, "mean_bader_charge_e": 1.25}}, "upper TiSi2": {"Ti": {"atoms": 10, "mean_bader_charge_e": 1.25}, "Si": {"atoms": 20, "mean_bader_charge_e": -0.61}}}, "net_bader_charge_e_per_nm2": {"lower TiSi2": -1.1, "TiN": 2.2, "upper TiSi2": -1.1}}, "notes": ["In r²SCAN, PBEsol and LAK: a crystal's potential in the slab strays from its bulk's by over 0.15 eV somewhere, so the slab may be too short.", "r²SCAN found moments of up to 0.3 μB in the upper half, counting the slab's far faces. The other methods' single points lost them, so those moments may be an artefact of r²SCAN."], "structure": {"about": "The relaxed slab. Its first 30 atoms and its next 30 are perfect crystal, which the lower and the upper lead continue.", "cell_A": [[8.3067, 0.0, 0.0], [-4.1534, 12.1968, 0.0], [0.0, 0.0, 42.0]], "atoms_A": [["Si", 2.799, 4.879, 8.62], ["Si", 2.799, 9.757, 8.62], ["Si", 6.953, 2.439, 8.62], ["Si", -1.354, 7.318, 8.62], ["Si", 2.799, 0.0, 8.62], ["Si", 1.354, 2.439, 8.62], ["Si", 1.354, 7.318, 8.62], ["Si", 5.508, 0.0, 8.62], ["Si", 5.508, 4.879, 8.62], ["Si", -2.799, 9.757, 8.62], ["Ti", 0.0, 4.879, 8.62], ["Ti", 0.0, 9.757, 8.62], ["Ti", 4.153, 2.439, 8.62], ["Ti", 4.153, 7.318, 8.62], ["Ti", 0.0, 0.0, 8.62], ["Si", 3.431, 3.659, 6.5], ["Si", 3.431, 8.538, 6.5], ["Si", 7.584, 1.22, 6.5], ["Si", -0.723, 6.098, 6.5], ["Si", -0.723, 10.977, 6.5], ["Si", 0.723, 3.659, 6.5], ["Si", 0.723, 8.538, 6.5], ["Si", 4.876, 1.22, 6.5], ["Si", 4.876, 6.098, 6.5], ["Si", -3.431, 10.977, 6.5], ["Ti", 2.077, 6.098, 6.5], ["Ti", 2.077, 10.977, 6.5], ["Ti", 6.23, 3.659, 6.5], ["Ti", -2.077, 8.538, 6.5], ["Ti", 2.077, 1.22, 6.5], ["Ti", 4.173, 8.737, 32.892], ["Ti", 4.173, 3.858, 32.892], ["Ti", 0.02, 11.177, 32.892], ["Ti", 0.02, 6.298, 32.892], ["Ti", 0.02, 1.419, 32.892], ["Si", -2.78, 11.177, 32.892], ["Si", 5.527, 6.298, 32.892], ["Si", 5.527, 1.419, 32.892], ["Si", 1.374, 8.737, 32.892], ["Si", 1.374, 3.858, 32.892], ["Si", 2.819, 11.177, 32.892], ["Si", 2.819, 6.298, 32.892], ["Si", 2.819, 1.419, 32.892], ["Si", -1.335, 8.737, 32.892], ["Si", 6.972, 3.858, 32.892], ["Ti", -2.057, 9.957, 35.012], ["Ti", 6.25, 5.078, 35.012], ["Ti", 6.25, 0.199, 35.012], ["Ti", 2.096, 7.518, 35.012], ["Ti", 2.096, 2.639, 35.012], ["Si", 0.742, 0.199, 35.012], ["Si", 4.895, 7.518, 35.012], ["Si", 4.895, 2.639, 35.012], ["Si", 0.742, 9.957, 35.012], ["Si", 0.742, 5.078, 35.012], ["Si", 3.45, 9.957, 35.012], ["Si", 3.45, 5.078, 35.012], ["Si", 3.45, 0.199, 35.012], ["Si", -0.703, 7.518, 35.012], ["Si", -0.703, 2.639, 35.012], ["Si", -0.66, 10.98, 14.979], ["Si", 3.571, 3.535, 14.99], ["Si", 3.402, 8.914, 15.128], ["Si", 7.577, 1.344, 14.967], ["Si", 1.635, 6.257, 14.679], ["Si", -3.445, 10.961, 14.977], ["Si", 0.722, 3.41, 15.047], ["Si", 0.593, 8.862, 14.995], ["Si", 4.805, 1.379, 14.977], ["Si", -1.598, 6.17, 14.745], ["Ti", 2.122, 1.108, 15.012], ["Ti", 4.119, 6.342, 15.277], ["Ti", 2.03, 11.191, 14.996], ["Ti", 6.233, 3.743, 15.177], ["Ti", -2.051, 8.588, 15.219], ["Si", 2.824, 2.44, 12.872], ["Si", 2.938, 7.361, 12.952], ["Si", 6.992, 0.057, 12.876], ["Si", -1.344, 4.776, 12.82], ["Si", -1.352, 9.755, 12.913], ["Si", -2.806, 12.184, 12.884], ["Si", 1.186, 4.764, 12.856], ["Si", 1.368, 9.823, 12.866], ["Si", 5.528, 2.479, 12.89], ["Si", 5.47, 7.346, 12.951], ["Ti", 0.013, 2.437, 12.815], ["Ti", 0.0, 7.301, 12.947], ["Ti", 4.17, 0.033, 12.826], ["Ti", 4.21, 4.891, 12.852], ["Ti", 4.157, 9.776, 12.844], ["Si", 3.427, 1.229, 10.742], ["Si", 3.403, 6.105, 10.776], ["Si", 3.422, 10.989, 10.746], ["Si", -0.728, 3.642, 10.703], ["Si", -0.725, 8.525, 10.789], ["Si", 0.748, 1.206, 10.734], ["Si", 0.741, 6.106, 10.77], ["Si", 0.724, 10.977, 10.74], ["Si", 4.857, 3.665, 10.75], ["Si", 4.92, 8.534, 10.746], ["Ti", 2.069, 3.669, 10.756], ["Ti", 2.095, 8.524, 10.795], ["Ti", 6.23, 1.23, 10.746], ["Ti", 6.209, 6.108, 10.768], ["Ti", -2.077, 10.965, 10.76], ["Ti", 4.167, 0.098, 17.267], ["Ti", 2.101, 10.195, 17.549], ["Ti", 4.152, 8.255, 17.531], ["Ti", -2.017, 6.188, 17.335], ["Ti", 0.025, 4.155, 17.505], ["Ti", 2.067, 2.21, 17.514], ["Ti", -2.072, 10.39, 17.363], ["Ti", 0.024, 8.244, 17.551], ["Ti", 2.036, 6.197, 17.539], ["Ti", 4.152, 4.14, 17.528], ["Ti", 6.256, 2.006, 17.368], ["Ti", 0.006, 0.095, 17.124], ["N", 0.001, 10.282, 17.693], ["N", 2.081, 8.209, 17.657], ["N", 4.165, 6.2, 17.386], ["N", 6.244, 4.099, 17.383], ["N", 0.002, 2.089, 17.717], ["N", 2.078, 0.208, 17.455], ["N", -2.063, 8.296, 17.4], ["N", 0.02, 6.201, 17.5], ["N", 2.082, 4.193, 17.633], ["N", 4.167, 2.11, 17.692], ["N", 6.244, -0.01, 17.448], ["N", 4.182, 10.313, 17.731], ["Ti", -0.025, 10.29, 19.684], ["Ti", 2.091, 8.225, 19.68], ["Ti", 4.198, 6.197, 19.555], ["Ti", 6.24, 4.141, 19.558], ["Ti", 0.004, 2.114, 19.69], ["Ti", 2.081, 0.115, 19.617], ["Ti", -2.072, 8.248, 19.554], ["Ti", -0.025, 6.191, 19.623], ["Ti", 2.088, 4.166, 19.668], ["Ti", 4.167, 2.112, 19.68], ["Ti", 6.244, 0.089, 19.656], ["Ti", 4.2, 10.281, 19.695], ["N", 0.002, 8.234, 19.647], ["N", 2.089, 6.195, 19.674], ["N", 4.167, 4.166, 19.648], ["N", 6.24, 2.125, 19.651], ["N", 0.015, 0.101, 19.734], ["N", -2.065, 10.271, 19.699], ["N", -2.067, 6.197, 19.61], ["N", 0.004, 4.16, 19.642], ["N", 2.085, 2.128, 19.71], ["N", 4.157, 0.101, 19.708], ["N", 2.087, 10.266, 19.673], ["N", 4.172, 8.228, 19.664], ["Ti", -0.026, 8.213, 21.817], ["Ti", 2.083, 6.208, 21.856], ["Ti", 4.16, 4.185, 21.832], ["Ti", 6.239, 2.131, 21.844], ["Ti", 0.045, 0.106, 21.889], ["Ti", -2.061, 10.245, 21.957], ["Ti", -2.061, 6.182, 21.895], ["Ti", 0.016, 4.183, 21.822], ["Ti", 2.086, 2.156, 21.954], ["Ti", 4.129, 0.1, 21.957], ["Ti", 2.083, 10.269, 21.832], ["Ti", 4.199, 8.204, 21.828], ["N", 0.005, 6.196, 21.778], ["N", 2.086, 4.172, 21.861], ["N", 4.159, 2.131, 21.863], ["N", 6.237, 0.102, 21.838], ["N", 4.171, 10.259, 21.865], ["N", -2.069, 8.223, 21.813], ["N", 6.241, 4.169, 21.802], ["N", 0.016, 2.137, 21.87], ["N", 2.087, 0.099, 21.902], ["N", 0.001, 10.266, 21.848], ["N", 2.087, 8.227, 21.839], ["N", 4.17, 6.196, 21.804], ["Ti", 0.014, 6.202, 24.388], ["Ti", 2.07, 4.291, 24.143], ["Ti", 4.174, 2.157, 23.984], ["Ti", 6.29, 0.1, 23.973], ["Ti", 4.15, 10.25, 23.961], ["Ti", -2.061, 8.103, 24.15], ["Ti", 6.259, 4.087, 23.999], ["Ti", -0.005, 2.142, 24.007], ["Ti", 2.036, 0.109, 24.177], ["Ti", 0.021, 10.239, 23.98], ["Ti", 2.073, 8.299, 23.963], ["Ti", 4.16, 6.199, 24.245], ["N", 0.018, 4.208, 23.795], ["N", 2.082, 2.198, 24.129], ["N", 4.161, 0.097, 24.126], ["N", 2.092, 10.285, 23.855], ["N", 4.172, 8.211, 23.819], ["N", -2.058, 6.089, 24.058], ["N", 6.244, 2.104, 23.879], ["N", -0.001, 0.096, 24.012], ["N", -2.071, 10.197, 24.112], ["N", -0.008, 8.18, 23.78], ["N", 2.083, 6.307, 24.064], ["N", 4.159, 4.186, 23.82], ["Ti", 6.205, 5.19, 26.5], ["Ti", 0.054, 12.152, 26.235], ["Ti", 2.143, 7.303, 26.517], ["Ti", 2.094, 2.555, 26.335], ["Ti", -2.083, 9.906, 26.293], ["Si", 4.833, 7.514, 26.533], ["Si", 4.755, 2.763, 26.522], ["Si", 0.771, 9.58, 26.384], ["Si", 0.75, 4.954, 26.545], ["Si", 6.692, 0.041, 26.833], ["Si", 3.522, 4.919, 26.535], ["Si", 1.618, 0.127, 26.767], ["Si", -0.688, 7.534, 26.535], ["Si", -0.702, 2.888, 26.465], ["Si", 3.58, 9.632, 26.517], ["Ti", 4.156, 6.264, 28.686], ["Ti", 4.116, 1.406, 28.66], ["Ti", 0.016, 8.718, 28.668], ["Ti", 0.007, 3.861, 28.697], ["Ti", 4.173, 11.194, 28.565], ["Si", -2.782, 8.74, 28.599], ["Si", 5.503, 3.857, 28.639], ["Si", 1.235, 11.134, 28.56], ["Si", 1.334, 6.24, 28.636], ["Si", 1.363, 1.521, 28.692], ["Si", 2.805, 8.672, 28.646], ["Si", 2.798, 3.819, 28.622], ["Si", -1.297, 11.148, 28.561], ["Si", -1.328, 6.31, 28.628], ["Si", 7.141, 1.534, 28.656], ["Ti", -2.057, 7.53, 30.752], ["Ti", 6.257, 2.629, 30.756], ["Ti", 2.078, 9.97, 30.718], ["Ti", 2.096, 5.067, 30.766], ["Ti", 2.117, 0.19, 30.744], ["Si", 4.898, 9.97, 30.723], ["Si", 4.899, 5.068, 30.77], ["Si", 4.923, 0.193, 30.736], ["Si", 0.751, 7.505, 30.766], ["Si", 0.747, 2.656, 30.809], ["Si", 3.45, 7.518, 30.772], ["Si", 3.469, 2.632, 30.762], ["Si", -0.747, 9.961, 30.766], ["Si", -0.728, 5.092, 30.778], ["Si", 7.586, 0.192, 30.742]]}, "run_times": ["r²SCAN relaxation of a bulk crystal, in our DFT code, 2 runs (2 to 6 atoms): 6 to 27 s each on 8 vCPUs (AMD EPYC).", "r²SCAN relaxation of the bulk crystals on their common plane lattice, in our DFT code (6 atoms): 91 s on 16 vCPUs (AMD EPYC).", "search for the stack's forms with the learned potentials PET-MAD-XS and PET-MAD, 2 runs (246 atoms): 1,433 to 1,536 s each on 16 vCPUs (AMD EPYC).", "r²SCAN relaxation of the stack, in our DFT code, 6 runs (243 to 246 atoms): 43 to 60 s each on one H200.", "r²SCAN single point of a strained bulk crystal, in our DFT code (6 atoms): 43 s on 16 vCPUs (AMD EPYC).", "r²SCAN single point, in our DFT code, 3 runs (75 to 246 atoms): 77 to 258 s each on one H200.", "r²SCAN relaxation of one of the parted halves, in our DFT code, 2 runs (75 to 171 atoms): 15 to 25 s each on one H200.", "PBEsol relaxation of a bulk crystal, in our DFT code (6 atoms): 28 s on 16 vCPUs (AMD EPYC).", "PBEsol single point, in our DFT code, 3 runs (75 to 246 atoms): 15 to 55 s each on one H200.", "RPBE relaxation of a bulk crystal, in our DFT code (6 atoms): 38 s on 16 vCPUs (AMD EPYC).", "RPBE single point, in our DFT code, 3 runs (75 to 246 atoms): 19 to 62 s each on one H200.", "r²SCAN transmission in our DFT code (411 atoms): 189 s on one H200.", "PBEsol transmission in our DFT code (411 atoms): 167 s on one H200.", "LAK transmission in our DFT code (411 atoms): 254 s on one H200."]}